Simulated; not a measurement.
{"formula": "PtCu3", "space_group": "Pm-3m", "property": "relaxed structure and ground state", "method": {"name": "r²SCAN", "program": "ABINIT 10.8.3", "in_general": "The crystal is relaxed with density functional theory in ABINIT, a plane-wave PAW code, using r²SCAN, a meta-GGA functional, with spin. DFT starts from a learned potential's guess (PET-MAD or PET-OMat) where that lies near the starting structure, and from the starting structure too where the guess goes far. A few collinear magnetic orders are tried wherever a moment survives, and the relaxation keeps the starting symmetry unless such an order lowers it. All this is at 0 K, for perfectly ordered crystals, without zero-point energy, spin–orbit coupling, a Hubbard U or long-range dispersion forces. ABINIT's PAW files are the JTH set, which was made with PBE."}, "structure": {"cell": {"a": 3.69}, "sites": [["Pt", "1a", 0, 0, 0], ["Cu", "3c", 0, 0.5, 0.5]], "relaxed_in": "r²SCAN", "starting_structure": "a calculated one from the Materials Project", "before_relaxation": {"space_group": "Pm-3m", "cell": {"a": 3.683}, "sites": [["Pt", "1a", 0, 0, 0], ["Cu", "3c", 0, 0.5, 0.5]]}}, "values": {"volume_Å3_per_atom": 12.56, "density_g_per_cm3": 12.75, "formation_energy_eV_per_atom": -0.159, "band_gap_eV": 0.0, "magnetic_order": "none"}, "notes_on_the_results": {"notes": ["Relaxed PtCu₃: space group Pm-3m, 4 atoms in the primitive cell, 12.56 Å³ per atom, 12.75 g/cm³", "Neighbours: Pt has 12 Cu at 2.61 Å [cuboctahedron]. Cu has 4 Pt at 2.61 Å and 8 Cu at 2.61 Å [cuboctahedron]. The shortest Pt–Pt distance is 3.69 Å.", "Formation energy: −0.159 eV per atom, from fcc Pt (space group Fm-3m) and fcc Cu (space group Fm-3m).", "Magnetism: no moments. No lower state came from starting with parallel spins.", "Band gap (r²SCAN): none, so it is a metal. The density of states at the Fermi level, averaged over about 0.1 eV, is 0.39 per eV per atom."]}, "run_times": {"this_calculation": ["ABINIT, r²SCAN single point, 3 runs (4 atoms, light settings): from 44 s (500 k-points) to 2.5 min (500 k-points, spin-polarised) on 16 vCPUs, summing to 4.8 min.", "The learned potential PET-OMat, finite-difference Hessian to precondition DFT's relaxation, 2 runs (4 atoms): 8 s each on 4 vCPUs (AMD EPYC).", "ABINIT, r²SCAN relaxation, 2 runs (4 atoms, 2 steps): 2.3 min (500 k-points) and 2.8 min (2,000 k-points) on 16 vCPUs (AMD EPYC).", "ABINIT, r²SCAN single point with band energies (4 atoms, 864 k-points, bands at 91 k-points): 90 s on 16 vCPUs (Intel Xeon).", "Together these used 3.1 vCPU-hours."]}}